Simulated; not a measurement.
{"formula": "Sr3Sc2O6", "space_group": "I4/mmm", "property": "point defect", "of": {"defect": "Mg on Sc's site"}, "method": {"name": "HSE06 supercell at one k-point, with the atoms held where r²SCAN left them after a search in PBEsol, and corrected for its size", "program": "VASP 6.6.1, with our DFT code for the band gap and the permittivities, and pydefect 0.10.1 for the correction", "known_error": "Only two deep acceptors' levels were checked, which were 0.06 and 0.13 eV deeper than measured; it binds localised holes less deeply than our study in r²SCAN, by up to 2 eV in the widest gaps."}, "notes": ["Charges from +1 to −1 were calculated, in a supercell of 99 atoms whose images lie 12.2 Å apart. There, at one mean-value k-point, away from Γ, VASP relaxed ten defect structures with PBEsol, and then, with r²SCAN, the best at each charge that the defect held. A relaxation stops, often at its first step in the second functional, once it is predicted to gain under 4 meV more in the first or 8 meV in the second, and that gain is counted. One that runs out of steps may have up to 50 meV left. The size correction (after Kumagai and Oba) uses a static permittivity of 14 to 30 by axis.", "This Mg has no valence electron left to give once the defect's charge is −1, so at +1 the further holes are on the host's atoms. Only the nearest neighbours are listed, so longer bonds may be left out.", "The remaining notes are on the crystal's structure and ground state.", "The gap in r²SCAN is typically 20 to 30% too narrow, by our tests."], "caution": "Some of these results are doubtful; see the notes after them.", "values": {"host_band_gap_eV": 4.04, "stable_charges": null, "transition_levels": [{"charges": "+1/-1", "above_valence_band_eV": null, "below_conduction_band_eV": null}]}, "structure": {"cell": {"a": 4.056, "c": 20.066}, "sites": [["Sr", "2a", 0, 0, 0], ["Sr", "4e", 0, 0, 0.1811], ["Sc", "4e", 0, 0, 0.3986], ["O", "4e", 0, 0, 0.3013], ["O", "8g", 0, 0.5, 0.0826]], "relaxed_in": "r²SCAN", "starting_structure": "a calculated one, made by putting other elements into a structure from the Materials Project or the Crystallography Open Database and relaxing it with the learned potential PET-OMat"}, "ground_state": {"method": "r²SCAN", "program": "our DFT code", "energy_above_hull_meV_per_atom": 35, "magnetic_order": "none"}, "notes_on_the_results": {"notes": ["VASP then ran HSE06 on three of the defect's structures and on the perfect cell, with the atoms held. Those are the states that were stable in r²SCAN or might become so, and the hybrid hasn't tested any other charge. The valence-band top is the perfect cell's highest level, moved by r²SCAN's step from its k-point to the true top, and the gap of 4.0 eV is HSE06's by our DFT code.", "As the Fermi level rises through the gap, the defect's charge seems to go from +1 to −1. (+1/−1) isn't settled: at a charge of 0, the study in r²SCAN, with self-interaction taken out, traps its hole, and the hybrid binds it less than that study does, and by under 0.6 eV if at all, on a structure from that study. Whatever that state's energy, the charges +1 and −1 cross 0.48 eV above the valence-band top and 3.56 eV below the conduction-band bottom, so the acceptor level is at least that deep. The charge of +1 may not be stable at all, since the state at a charge of 0 may lie lower.", "Counting from the valence-band top, the study from r²SCAN's energies, in the same gap, has (+1/0) unsettled at 0.03 eV; (0/−1) at 0.70 eV. That study's energy at a charge of 0 isn't plain r²SCAN's, whose self-interaction tends to spread a carrier. The trapped hole's energy is taken from its orbital, as calculated in the same structure without that carrier.", "At a charge of −1, it has 5 O at 1.99 to 2.06 Å, where Sc had 5 O at 1.95 to 2.06 Å. At a charge of +1, it has 5 O at 1.94 to 2.05 Å, where Sc had 5 O at 1.95 to 2.06 Å, and 2 O atoms have moved 0.9 to 1.1 Å off their sites, and two O have formed a bond of 1.53 Å.", "At a charge of +1, HSE06 leaves a force of 0.8 eV/Å, net of any in the perfect cell, on an atom, so that state might gain up to some tenths of an eV by relaxing. With self-interaction taken out, the study in r²SCAN traps a hole 0.70 eV from the valence-band top, at a charge of 0. Methods can differ by half an eV or more on such a carrier, even on one structure.", "These further numbers aren't settled. A state at a charge of 0 isn't counted, since a carrier is bound less than in r²SCAN with its self-interaction taken out. If it is counted, then by HSE06's own states, at +1, 0 and −1, the metastable (0/−1) lies 0.27 eV above the valence-band top.", "HSE06 often makes so wide a gap too narrow, by a few tenths of an eV or, in the widest, by over 2 eV, so levels may lie further from one edge or both than is given, and one just inside the true gap may be missed."]}, "run_times": {"this_property": ["Our DFT code, r²SCAN single point (11 atoms, 64 k-points): 7 s on 4 vCPUs (AMD EPYC).", "Our DFT code, HSE06 single point with band energies (11 atoms, 49 k-points, bands at 2 k-points): 30 s on 16 vCPUs (AMD EPYC).", "Our DFT code, r²SCAN single point with band energies (11 atoms, 147 k-points, bands at 4 k-points): 10 s on 4 vCPUs (AMD EPYC).", "Our DFT code, r²SCAN DFPT Γ-point phonons, permittivity and Born charges with their ground state (11 atoms, 64 k-points, further k-points of its own for the field's response): 15 s on 16 vCPUs (AMD EPYC).", "pydefect, finite-size charge corrections, 18 runs: 2 to 3 s each on 4 vCPUs, summing to 46 s.", "Its runs, timed or not, include those on the perfect crystal, and the semilocal search for the defect's structures."]}}